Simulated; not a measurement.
{"formula": "ScCu", "space_group": "Pm-3m", "property": "relaxed structure and ground state", "method": {"name": "r²SCAN+rVV10", "program": "dft", "in_general": "The crystal is relaxed with density functional theory in a plane-wave PAW code, using r²SCAN+rVV10, with spin. That is r²SCAN, a meta-GGA functional, with the nonlocal rVV10 term for dispersion forces. DFT starts from a learned potential's guess (PET-MAD or PET-OMat) where that lies near the starting structure, and from the starting structure too where the guess goes far. A few collinear magnetic orders are tried wherever a moment survives, and the relaxation keeps the starting symmetry unless such an order lowers it. All this is at 0 K, for perfectly ordered crystals, without zero-point energy, spin–orbit coupling or a Hubbard U."}, "structure": {"cell": {"a": 3.225}, "sites": [["Sc", "1a", 0, 0, 0], ["Cu", "1b", 0.5, 0.5, 0.5]], "relaxed_in": "r²SCAN+rVV10", "starting_structure": "a measured one from the Crystallography Open Database", "before_relaxation": {"space_group": "Pm-3m", "cell": {"a": 3.256}, "sites": [["Sc", "1a", 0, 0, 0], ["Cu", "1b", 0.5, 0.5, 0.5]]}}, "values": {"volume_Å3_per_atom": 16.76, "density_g_per_cm3": 5.37, "formation_energy_eV_per_atom": -0.264, "cohesive_energy_eV_per_atom": 4.44, "band_gap_eV": 0.0, "magnetic_order": "none"}, "measured": ["Measured at an unlisted temperature: a = 3.256 Å (Transactions of the Metallurgical Society of AIME 224, 1082, 1962; COD 1523972). The relaxed volume is 2.8% smaller."], "notes_on_the_results": {"notes": ["Relaxed ScCu: space group Pm-3m, 2 atoms in the primitive cell, 16.76 Å³ per atom, 5.37 g/cm³", "Neighbours: Sc has 8 Cu at 2.79 Å and 6 Sc at 3.22 Å. Cu has 8 Sc at 2.79 Å and 6 Cu at 3.22 Å.", "Formation energy: −0.264 eV per atom, from hcp Sc (space group P6_3/mmc, ferromagnetic in r²SCAN+rVV10, unlike the real metal; the moments lower it by about 40 meV per atom) and fcc Cu (space group Fm-3m).", "Cohesive energy: 4.44 eV per atom, from free atoms. The elements' own are Sc 4.21, Cu 4.13. The calculated values leave out spin–orbit coupling.", "Magnetism: no moments. No lower state came from starting with parallel or opposed spins.", "Band gap (r²SCAN+rVV10): none, so it is a metal. The density of states at the Fermi level, averaged over about 0.1 eV, is 0.61 per eV per atom."]}, "run_times": {"this_calculation": ["r²SCAN+rVV10 single point, 9 runs: from 4 s (2 atoms, 1,458 k-points, spin-polarised, light settings) to 11 s (4 atoms, 1,024 k-points, spin-polarised, light settings) on 4 vCPUs (Intel Xeon), summing to 55 s.", "r²SCAN+rVV10 relaxation, 2 runs (2 atoms): 8 s (2,916 k-points, 5 steps) and 11 s (6,912 k-points, 4 steps) on 4 vCPUs (Intel Xeon).", "r²SCAN+rVV10 single point with band energies (2 atoms, 1,372 k-points, bands at 231 k-points): 6 s on 4 vCPUs (Intel Xeon).", "Together these used 5.3 vCPU-minutes."]}}